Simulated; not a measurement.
{"formula": "Ru2NbSi", "space_group": "P4/mmm", "property": "plasma frequency and Fermi velocity", "method": {"name": "r²SCAN", "program": "The DFT code and BoltzTraP2 26.3.1", "known_error": "In our tests on 28 metals, its plasma frequencies missed the measured ones by 13% in the median and were mostly too high, most of all in the magnets Fe and FeSn, at 1.7 and 2.6 times the measured."}, "notes": ["BoltzTraP2 interpolated the bands from 312 irreducible k-points. The sums over the Fermi surface are at 300 K, without spin–orbit coupling. The plasma frequency is Drude's, unscreened. All electrons are taken to have one mean free path λ, which isn't calculated. Correlations that make electrons heavier are left out."], "structure": {"cell": {"a": 2.953, "c": 6.413}, "sites": [["Ru", "2g", 0, 0, 0.2822], ["Nb", "1c", 0.5, 0.5, 0], ["Si", "1d", 0.5, 0.5, 0.5]], "relaxed_in": "r²SCAN", "starting_structure": "a calculated one from the Alexandria database"}, "values": {"plasma_frequency_eV": 5.87, "rms_fermi_velocity_1e5_m_per_s": 5.27, "resistivity_times_mean_free_path_1e-16_ohm_m2": 8.65, "lowest_plasma_frequency_eV": 3.09, "highest_plasma_frequency_eV": 6.85, "resistivity_times_mean_free_path_along_best_axis_1e-16_ohm_m2": 6.57, "resistivity_times_mean_free_path_along_worst_axis_1e-16_ohm_m2": 23.6}, "ground_state": {"method": "r²SCAN", "program": "dft", "energy_above_hull_meV_per_atom": 61, "magnetic_order": "none"}, "notes_on_the_results": {"notes": ["The plasma frequency is 6.85 eV in the ab plane and 3.09 along c, with a root mean square of 5.87. On their own k-mesh, these sums have 0.66 states per eV and atom at the Fermi level.", "The resistivity times λ is 6.57 × 10⁻¹⁶ Ω m² in the ab plane and 23.6 along c, with a harmonic mean of 8.65."]}, "run_times": {"this_property": ["r²SCAN single point with band energies, 3 runs (4 atoms, 768 k-points): from 9 s (bands at 126 k-points) to 10 s (bands at 312 k-points) on 4 vCPUs, summing to 28 s.", "BoltzTraP2, band interpolation and Boltzmann transport, 2 runs (4 atoms, 6 bands): 18 s (126 irreducible k-points) and 19 s (312 irreducible k-points) on 4 vCPUs (AMD EPYC).", "Together these used 4.3 vCPU-minutes."]}}